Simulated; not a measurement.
{"formula": "Ni2CuZn", "space_group": "Cm", "property": "electric field gradients and quadrupole couplings", "method": {"name": "r²SCAN", "program": "our DFT code", "known_error": "In our tests on 74 crystals, 83 quadrupole couplings of various elements lay typically 10% from the measured ones, and within 25% four times in five, though small ones can be far off."}, "notes": ["The gradients are for atoms at rest. Vzz is the tensor's principal value of largest size. A coupling is the size of eQVzz/h, for the isotope's tabulated quadrupole moment Q (Stone, IAEA, INDC(NDS)-0833, 2021). A site's number counts its element's sites in the structure's order."], "caution": "Some of these results are doubtful; see the notes after them.", "values": {"sites": {"Ni1": {"Vzz_1e21_V_per_m2": 1.21, "asymmetry": 0.28, "isotope": "61Ni", "quadrupole_coupling_size_MHz": 4.73, "highest_NQR_line_MHz": 2.4}, "Ni2": {"Vzz_1e21_V_per_m2": 0.82, "asymmetry": 0.1, "isotope": "61Ni", "quadrupole_coupling_size_MHz": 3.22, "highest_NQR_line_MHz": 1.61}, "Cu": {"Vzz_1e21_V_per_m2": 1.35, "asymmetry": 0.75, "Vzz_axis": "at 84° to its shortest bond (to Ni)", "isotope": "63Cu", "quadrupole_coupling_size_MHz": 7.19, "highest_NQR_line_MHz": 3.91}, "Zn": {"Vzz_1e21_V_per_m2": 2.3, "asymmetry": 0.73, "isotope": "67Zn", "quadrupole_coupling_size_MHz": 6.78, "highest_NQR_line_MHz": 1.88}}}, "structure": {"cell": {"a": 8.328, "b": 2.556, "c": 4.302, "beta": 101.12}, "sites": [["Ni", "2a", 0, 0, 0], ["Ni", "2a", 0.2549, 0, 0.7534], ["Cu", "2a", 0.5046, 0, 0.5099], ["Zn", "2a", 0.75, 0, 0.2478]], "relaxed_in": "r²SCAN", "starting_structure": "a calculated one from the Alexandria database"}, "ground_state": {"method": "r²SCAN", "program": "our DFT code", "energy_above_hull_meV_per_atom": 53, "magnetic_order": "none"}, "notes_on_the_results": {"notes": ["By Löwdin's projections, Cu's d orbitals hold 9.77 electrons, and dxy + dx²−y² − (dxz + dyz)/2 − dz² is 0.00, with z along the axis of Vzz. These counts move charge from anions to cations, so they compare only between sites with like neighbours, and to about 0.03 electron. A positive imbalance makes Vzz more positive, but uneven p orbitals, which aren't counted, often outweigh it.", "The gradient at Ni1 and Ni2 is less sure than the known error says. In our repeats of gradients over 0.3 × 10²¹ V/m² that passed our other checks, our DFT code's and VASP's sizes differed by over a quarter at 17 of 48 sites of Ni and 12 of 44 of Ir, against 4% of all others.", "At Ni1, Ni2 and Zn, a coarser mesh of k-points may change the gradient by up to a quarter, or by 0.04 × 10²¹ V/m² where it is small.", "The remaining notes are on the crystal's structure and ground state.", "Another structure of this formula, one from the Materials Project in space group Fm-3m, lies 31 meV per atom below the crystal."]}, "run_times": {"this_property": ["Our DFT code, r²SCAN single point with electric field gradients, 2 runs (4 atoms): 65 s (8,192 k-points) and 2.1 min (21,296 k-points) on 16 vCPUs (Intel Xeon).", "Our DFT code, r²SCAN single point (4 atoms, 5,120 k-points): 21 s on 16 vCPUs (AMD EPYC).", "Together these used 57 vCPU-minutes."]}}